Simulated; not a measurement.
{"formula": "Fe4N", "space_group": "Pm-3m", "property": "surface energy and work function", "of": {"face": "(1 1 1)", "terminations": ["N, with 4 Fe at 1.09 Å beneath it as cut", "4 Fe, with N at 1.09 Å beneath it as cut"]}, "method": {"name": "r²SCAN on a slab", "program": "dft", "known_error": "In our r²SCAN tests on four faces of Fe and Ni, work functions were 0.25 to 1.0 eV too low, and Fe's mean surface energy matched measurement; other magnets' are untested."}, "notes": ["The slab was started in the crystal's magnetic order, and no other was tried at the face.", "The surface stress is rough: in our test on one face of a metal, it went from 0.8 to 1.9 N/m with the mesh and the thickness.", "The moments are sizes, for each element's outermost atoms, however deep those lie. Each is within a sphere whose radius is about 0.4 of its atom's shortest bond, so a change in that bond at the face changes the value by that alone.", "The cut breaks 48.2 Fe–Fe (2.68 Å) and 12.1 Fe–N (1.90 Å) bonds per nm², for the two new faces together.", "The slab's two sides differ, so its energy and stress are their means, and any pair of numbers is in the order of the terminations.", "The slab is bare and stoichiometric. A learned potential (PET-OMat) chose its cut and starting positions, from which r²SCAN relaxed it, with its middle held. A reconstruction may have been missed, and no other thickness was tried.", "The remaining notes are on the crystal's structure and ground state.", "r²SCAN can give a metal moments that are too large, or that the real one lacks, and can choose the wrong order."], "values": {"mean_surface_energy_J_per_m2": 2.15, "work_function_eV": [5.61, 4.72], "mean_tensile_surface_stress_averaged_over_directions_N_per_m": 1.9, "outer_atoms_move_out_from_slab_middle_A": [{"N": -0.03}, {"Fe": {"least": -0.18, "greatest": -0.05}}], "moment_within_spheres_of_topmost_atoms_μB": [{"Fe": {"least": 2.58, "greatest": 3.1}}, {"Fe": {"least": 2.78, "greatest": 3.13}}], "their_moment_within_spheres_in_the_crystal_μB": [{"Fe": {"least": 2.52, "greatest": 3.12}}, {"Fe": {"least": 2.52, "greatest": 3.12}}]}, "structure": {"cell": {"a": 3.791}, "sites": [["Fe", "1a", 0, 0, 0], ["Fe", "3c", 0, 0.5, 0.5], ["N", "1b", 0.5, 0.5, 0.5]], "relaxed_in": "r²SCAN", "starting_structure": "a calculated one from the Materials Project", "slab": {"atoms": 25, "thickness_A": 10.9, "surface_cell": {"a": 5.36, "b": 5.36, "gamma": 60.0}}}, "ground_state": {"method": "r²SCAN", "program": "dft", "energy_above_hull_meV_per_atom": 21, "magnetic_order": "ferromagnetic"}, "notes_on_the_results": {"notes": ["Another cut of this face gives 2.11 J/m²."]}, "run_times": {"this_property": ["The learned potential PET-OMat, first guess at the structure, which DFT may not use (5 atoms): 7 s on 4 vCPUs (AMD EPYC).", "The learned potential PET-OMat, screening and relaxations of candidate slabs, 3 runs (at most 96 atoms): from 27 s (1 face) to 2.0 min (7 faces) on 16 vCPUs, summing to 3.1 min.", "r²SCAN relaxation in a fixed cell, 5 runs (spin-polarised, cell with vacuum): from 17 s (15 atoms, 100 k-points, 5 steps) to 2.1 min (50 atoms, 28 k-points, 8 steps) on 16 vCPUs (AMD EPYC), summing to 5.3 min.", "r²SCAN single point, 7 runs (spin-polarised): from 25 s (15 atoms, 225 k-points, cell with vacuum) to 2.6 min (50 atoms, 66 k-points, cell with vacuum) on 16 vCPUs (AMD EPYC), summing to 8.9 min.", "r²SCAN single point, 3 runs (5 atoms, spin-polarised): from 32 s (4,050 k-points) to 75 s (4,125 k-points) on 4 vCPUs (AMD EPYC), summing to 3.0 min.", "Together these used 4.8 vCPU-hours.", "These runs were for 5 cuts of its faces together."]}}